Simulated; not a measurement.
{"formula": "HfO2", "space_group": "P4_2/nmc", "property": "a dopant's or impurity's charge states, levels and formation energy", "of": {"defect": "interstitial Pd"}, "series": ["Guests between the atoms in HfO2 (P4_2/nmc)", "Pd between the atoms in different crystals"], "results": {"r²SCAN": {"method": {"name": "r²SCAN supercell at one k-point, searched from several starting structures in PBEsol, corrected for its size, and set against HSE06's band edges", "program": "VASP 6.6.1 for the supercells and the alignment of the band edges, and our DFT code for the host's permittivities, gap in HSE06 and competing phases, with our own scripts for the search, the relaxations and the size correction", "known_error": "As it's run here, against 10 measured levels of interstitials (all in Si or Ge), this method was 0.08 eV off on average, or 7% of the gap (18% at worst), where guessing mid-gap is 27% off. Any that it didn't find in the gap (2) count as at its edge. That passed our mark. As it's run here, against 33 measured levels of 4d and 5d metals on a site (21 in Si or Ge), this method was 0.18 eV off on average, or 14% of the gap (35% at worst), and mostly too high, where guessing mid-gap is 26% off. Any that it didn't find in the gap (5) count as at its edge. That passed our mark. The tests of the method as it's run here weren't blind: the calculation, and our rules for which values count, were refined after results on those cases had been seen, though nothing was fitted to them. Formation energies were checked only for 8 interstitial 3d metals in Si, and were 0.43 eV (16%) from measured ones on average, and mostly too low.", "formation_energies": "They are VASP's, and aren't shifted to our DFT code's, since no repeat in that code gave one. Only one of the host's elements is set by our DFT code's formation energy of the host. VASP's PAW files here are lighter, and on 247 binary compounds such files' formation energies differed from our DFT code's by 2% on average, but by up to 0.6 eV an ion in oxides."}, "values": {"stable_charges": null, "transition_levels": null, "formation_energy_with_fermi_level_at_valence_band_top_eV": null, "formation_energy_with_fermi_level_in_mid_gap_eV": null}}, "HSE06": {"method": {"name": "HSE06 supercell at one k-point, with the atoms relaxed from where r²SCAN left them after a search in PBEsol, and corrected for its size", "program": "Our DFT code, after the semilocal runs in VASP 6.6.1, with our own scripts for the search, the relaxations and the size correction", "known_error": "As it's run here, against 9 measured levels of interstitials (all in Si or Ge), this method was 0.13 eV off on average, or 12% of the gap (28% at worst), where guessing mid-gap is 26% off. Any that it didn't find in the gap (2) count as at its edge. That missed our pass mark, since it lacked over a fifth of the levels. It gave no value for 1 more. As it's run here, against 33 measured levels of 4d and 5d metals on a site (21 in Si or Ge), this method was 0.12 eV off on average, or 10% of the gap (32% at worst), and mostly too high, where guessing mid-gap is 26% off. Any that it didn't find in the gap (6) count as at its edge. That passed our mark. The tests of the method as it's run here weren't blind: the calculation, and our rules for which values count, were refined after results on those cases had been seen, though nothing was fitted to them."}, "values": {"stable_charges": null, "transition_levels": null}}, "DD-RSH-CAM": {"method": {"name": "DD-RSH-CAM supercell at one k-point, with the atoms relaxed from where r²SCAN left them after a search in PBEsol, and corrected for its size", "program": "Our DFT code, after the semilocal runs in VASP 6.6.1, with our own scripts for the search, the relaxations and the size correction", "known_error": "As it's run here, against 9 measured levels of interstitials (all in Si or Ge), this method was 0.23 eV off on average, or 20% of the gap (54% at worst), and mostly too high, where guessing mid-gap is 26% off. Any that it didn't find in the gap (2) count as at its edge. That missed our pass mark, since it lacked over a fifth of the levels. It gave no value for 1 more. As it's run here, against 31 measured levels of 4d and 5d metals on a site (21 in Si or Ge), this method was 0.17 eV off on average, or 13% of the gap (32% at worst), and mostly too high, where guessing mid-gap is 25% off. Any that it didn't find in the gap (6) count as at its edge. That passed our mark. It gave no value for 2 more. The tests of the method as it's run here weren't blind: the calculation, and our rules for which values count, were refined after results on those cases had been seen, though nothing was fitted to them."}, "values": {"stable_charges": null, "transition_levels": null}}}, "explaining_quantities": {"about": "These are for the first supercell, and the charges that came out stable, except those whose energy is only an estimate. Each functional relaxes from the last one's structure, and stops once it's predicted to gain under 8 meV more (16 in r²SCAN, after its first step), so distances may be a few hundredths of an Å off its own minimum, or still the last one's. One k-point can split bonds that should be equal, by as much as 6% for a soft centre in a narrow gap, and so a splitting of that size doesn't show a real distortion. A guest's move off its site may be false too. Orbitals are Kohn–Sham ones at the supercell's one k-point, which misses the band edges, and count from that functional's own valence-band top with no correction for the cell's charge, so they aren't transition levels. The nearest atoms needn't all be bonded.", "host_band_edges_on_r²SCAN's_structure_with_the_mean_potentials_aligned": {"r²SCAN": {"valence_band_top_eV": 0.0, "conduction_band_bottom_eV": 5.25}, "HSE06": {"valence_band_top_eV": -0.68, "conduction_band_bottom_eV": 5.68}}, "r²SCAN": {"moments_and_shares": "within VASP's atomic spheres", "by_charge": {"+4": {"is_settled": false, "nearest_atoms_Å": {"O": [1.97, 1.97, 1.98, 1.98, 1.99, 1.99]}, "largest_move_of_a_host_atom_Å": 0.71, "the_cell's_moment_μB": 0, "highest_filled_orbital": {"eV": -0.06, "percent_on_the_guest": 4}, "lowest_empty_orbital": {"eV": 2.24, "percent_on_the_guest": 49}}, "+2": {"is_settled": false, "nearest_atoms_Å": {"O": [1.97, 2.0, 2.03, 2.39]}, "largest_move_of_a_host_atom_Å": 0.5, "the_cell's_moment_μB": 0, "highest_filled_orbital": {"eV": 1.02, "percent_on_the_guest": 50}, "lowest_empty_orbital": {"eV": 2.9, "percent_on_the_guest": 55}}, "+1": {"is_settled": false, "nearest_atoms_Å": {"O": [2.12, 2.14, 2.16, 2.27, 2.39, 2.61, 2.65], "Hf": [2.6]}, "largest_move_of_a_host_atom_Å": 0.66, "the_cell's_moment_μB": 1, "moment_on_the_guest_μB": 0.66, "highest_filled_orbital": {"eV": 1.4, "percent_on_the_guest": 54}, "lowest_empty_orbital": {"eV": 2.76, "percent_on_the_guest": 65}}, "0": {"is_settled": false, "nearest_atoms_Å": {"O": [2.13, 2.29, 2.32, 2.41, 2.54, 2.56, 2.57], "Hf": [2.51, 2.61, 2.62]}, "largest_move_of_a_host_atom_Å": 0.77, "the_cell's_moment_μB": 0, "highest_filled_orbital": {"eV": 2.01, "percent_on_the_guest": 67}, "lowest_empty_orbital": {"eV": 4.81, "percent_on_the_guest": 20}}, "-1": {"is_settled": false, "nearest_atoms_Å": {"O": [2.17, 2.4, 2.41, 2.65, 2.68], "Hf": [2.49, 2.52, 2.56]}, "largest_move_of_a_host_atom_Å": 0.97, "the_cell's_moment_μB": 1, "moment_on_the_guest_μB": 0.21, "highest_filled_orbital": {"eV": 3.84, "percent_on_the_guest": 27}, "lowest_empty_orbital": {"eV": 4.32}}}}, "HSE06": {"moments_and_shares": "Hirshfeld's and Voronoi's, in our DFT code", "by_charge": {"+4": {"is_settled": false, "nearest_atoms_Å": {"O": [1.95, 1.95, 1.95, 1.95, 1.97, 1.97]}, "largest_move_of_a_host_atom_Å": 0.71, "the_cell's_moment_μB": 0, "highest_filled_orbital": {"eV": -0.12, "percent_on_the_guest": 2}, "lowest_empty_orbital": {"eV": 3.7, "percent_on_the_guest": 44}}, "+2": {"is_settled": false, "nearest_atoms_Å": {"O": [1.95, 1.98, 2.0, 2.38]}, "largest_move_of_a_host_atom_Å": 0.5, "the_cell's_moment_μB": 0, "highest_filled_orbital": {"eV": 0.94, "percent_on_the_guest": 41}, "lowest_empty_orbital": {"eV": 4.37, "percent_on_the_guest": 50}}, "+1": {"is_settled": false, "nearest_atoms_Å": {"O": [2.11, 2.13, 2.15, 2.25, 2.38, 2.6, 2.62], "Hf": [2.62]}, "largest_move_of_a_host_atom_Å": 0.64, "the_cell's_moment_μB": 1, "moment_on_the_guest_μB": 0.67, "highest_filled_orbital": {"eV": 1.29, "percent_on_the_guest": 44}, "lowest_empty_orbital": {"eV": 4.28, "percent_on_the_guest": 62}}, "0": {"is_settled": false, "nearest_atoms_Å": {"O": [2.13, 2.3, 2.31, 2.39, 2.52, 2.56, 2.57], "Hf": [2.52, 2.61, 2.63]}, "largest_move_of_a_host_atom_Å": 0.76, "the_cell's_moment_μB": 0, "highest_filled_orbital": {"eV": 2.01, "percent_on_the_guest": 60}, "lowest_empty_orbital": {"eV": 5.99, "percent_on_the_guest": 14}}, "-1": {"is_settled": false, "nearest_atoms_Å": {"O": [2.18, 2.39, 2.4, 2.46, 2.65, 2.68], "Hf": [2.5, 2.53, 2.57]}, "largest_move_of_a_host_atom_Å": 0.98, "the_cell's_moment_μB": 1, "moment_on_the_guest_μB": 0.19, "highest_filled_orbital": {"eV": 4.5, "percent_on_the_guest": 23}, "lowest_empty_orbital": {"eV": 5.5}}}}, "DD-RSH-CAM": {"moments_and_shares": "Hirshfeld's and Voronoi's, in our DFT code", "by_charge": {"+4": {"is_settled": false, "nearest_atoms_Å": {"O": [1.94, 1.94, 1.95, 1.95]}, "largest_move_of_a_host_atom_Å": 0.71, "the_cell's_moment_μB": 0, "highest_filled_orbital": {"eV": -0.16, "percent_on_the_guest": 1}, "lowest_empty_orbital": {"eV": 4.79, "percent_on_the_guest": 44}}, "+2": {"is_settled": false, "nearest_atoms_Å": {"O": [1.94, 1.97, 1.99, 2.01, 2.38]}, "largest_move_of_a_host_atom_Å": 0.5, "the_cell's_moment_μB": 0, "highest_filled_orbital": {"eV": 0.87, "percent_on_the_guest": 38}, "lowest_empty_orbital": {"eV": 5.69, "percent_on_the_guest": 50}}, "+1": {"is_settled": false, "nearest_atoms_Å": {"O": [2.12, 2.14, 2.17, 2.24, 2.39, 2.57, 2.62, 2.65], "Hf": [2.62]}, "largest_move_of_a_host_atom_Å": 0.61, "the_cell's_moment_μB": 1, "moment_on_the_guest_μB": 0.72, "highest_filled_orbital": {"eV": 1.06, "percent_on_the_guest": 48}, "lowest_empty_orbital": {"eV": 5.74, "percent_on_the_guest": 63}}, "0": {"is_settled": false, "nearest_atoms_Å": {"O": [2.14, 2.3, 2.31, 2.39, 2.5, 2.55, 2.57], "Hf": [2.52, 2.61, 2.63]}, "largest_move_of_a_host_atom_Å": 0.75, "the_cell's_moment_μB": 0, "highest_filled_orbital": {"eV": 1.99, "percent_on_the_guest": 59}, "lowest_empty_orbital": {"eV": 7.01, "percent_on_the_guest": 14}}, "-1": {"is_settled": false, "nearest_atoms_Å": {"O": [2.19, 2.4, 2.4, 2.46, 2.65, 2.68, 2.72], "Hf": [2.5, 2.53, 2.57]}, "largest_move_of_a_host_atom_Å": 0.98, "the_cell's_moment_μB": 1, "moment_on_the_guest_μB": 0.19, "highest_filled_orbital": {"eV": 4.9, "percent_on_the_guest": 24}, "lowest_empty_orbital": {"eV": 6.5}}}}}, "structure": {"host": {"relaxed_in": "r²SCAN", "relaxed_by": "our DFT code", "origin_choice": 2, "cell": {"a": 3.576, "c": 5.202}, "sites": [["Hf", "2a", 0.75, 0.25, 0.75], ["O", "4d", 0.25, 0.25, 0.0538]], "starting_structure": "a calculated one from the Materials Project"}, "defect_in_r²SCAN": {"supercell_vectors_Å": [[3.576, 7.153, -5.202], [3.576, 7.153, 5.202], [7.153, -3.576, -5.202]], "the_16_nearest_atoms_from_the_guest_by_charge_Å": {"+4, not settled": [["O", -0.01, 1.96, 0.19], ["O", 0.01, -1.96, 0.19], ["O", -1.53, -0.08, 1.25], ["O", 1.53, 0.06, 1.25], ["O", 1.48, 0.02, -1.33], ["O", -1.49, 0.0, -1.33], ["Hf", 0.0, 0.01, 2.64], ["Hf", -1.88, -2.01, -0.75], ["Hf", 1.88, 2.02, -0.76], ["Hf", 1.89, -2.0, -0.8], ["Hf", -1.88, 2.02, -0.8], ["O", 0.03, -1.85, -2.31], ["O", -0.04, 1.87, -2.31], ["Hf", 0.0, 0.01, -3.28], ["O", -0.11, 1.94, 3.04], ["O", 0.1, -1.92, 3.05]], "+2, not settled": [["O", -1.53, -0.02, 1.24], ["O", 0.08, -1.97, 0.28], ["O", 0.05, 2.0, 0.25], ["O", 1.62, 0.0, -1.23], ["O", 1.89, 0.38, 1.42], ["O", -2.1, 0.04, -1.43], ["Hf", 0.17, 0.04, 2.55], ["Hf", -1.82, -1.89, -0.67], ["Hf", -1.82, 1.96, -0.68], ["O", -0.15, -1.75, -2.21], ["Hf", 2.05, 1.91, -0.44], ["Hf", 2.01, -1.95, -0.53], ["O", -0.22, 1.77, -2.25], ["Hf", 0.06, 0.02, -3.23], ["O", 0.05, -1.89, 3.11], ["O", -0.11, 1.91, 3.09]], "+1, not settled": [["O", 0.1, 1.77, -1.17], ["O", -2.1, 0.16, -0.36], ["O", 0.08, -1.89, 1.03], ["O", 2.2, 0.16, -0.53], ["O", 0.67, -1.66, -1.58], ["Hf", 0.29, 0.12, -2.58], ["O", 0.13, 2.16, 1.47], ["O", 1.75, 0.19, 1.98], ["O", -1.66, -0.01, 2.09], ["Hf", -1.95, -1.75, 0.52], ["Hf", -1.7, 2.07, 0.46], ["Hf", 2.0, -1.85, 0.28], ["Hf", 1.96, 1.96, 0.44], ["Hf", 0.06, 0.28, 3.19], ["O", -1.66, 0.3, -3.04], ["O", -1.56, -3.29, -0.78]], "0, not settled": [["O", -2.09, 0.2, -0.33], ["O", 0.32, -2.02, 1.05], ["O", 0.49, 1.87, -1.28], ["O", 0.84, -1.64, -1.57], ["Hf", -1.73, -1.75, 0.47], ["O", 2.45, 0.16, -0.67], ["O", -1.47, -0.07, 2.1], ["O", 0.35, 2.15, 1.37], ["Hf", 0.55, 0.18, -2.54], ["Hf", -1.52, 2.1, 0.4], ["O", 1.95, 0.13, 1.86], ["Hf", 2.16, -1.77, 0.23], ["Hf", 2.13, 1.94, 0.29], ["Hf", 0.28, 0.28, 3.12], ["O", -1.41, 0.36, -3.0], ["O", -1.35, -3.29, -0.85]], "-1, not settled": [["O", -2.17, 0.14, -0.08], ["O", 0.82, 1.89, -1.23], ["O", 1.02, -1.66, -1.42], ["O", 0.41, -2.09, 1.26], ["Hf", -1.61, -1.79, 0.67], ["Hf", 0.65, 0.17, -2.43], ["Hf", -1.42, 2.04, 0.6], ["O", -1.35, -0.08, 2.28], ["O", 0.45, 2.15, 1.54], ["O", 2.72, 0.1, -0.46], ["Hf", 2.2, -1.73, 0.41], ["Hf", 2.18, 1.83, 0.45], ["O", 2.06, 0.09, 2.03], ["O", -1.33, 0.35, -2.81], ["Hf", 0.39, 0.24, 3.27], ["O", -1.21, -3.28, -0.68]]}}}, "notes": {"on all the methods": ["Charges from +4 to −2 were calculated, in a supercell of 60 atoms whose images lie 9.5 Å apart. There, at one mean-value k-point, away from Γ, VASP relaxed 18 defect structures with PBEsol, and then, with r²SCAN, the best at each charge that the defect held. A relaxation stops, often at its first step in the second functional, once it is predicted to gain under 4 meV more in the first or 8 meV in the second (16 after its first step), and that gain is counted. One that runs out of steps may have up to 50 meV left. The size correction (after Kumagai and Oba) uses a static permittivity of 17 to 175 by axis.", "No charge more positive than +4 was calculated, though it may reach one, so a level may be missing, and the formation energy too high.", "Only its likeliest places were calculated, so a lower one may have been missed.", "A guest that takes a host atom's site, and leaves that atom between the others, can count as this defect too, but the search often misses such forms. The values aren't compared with those of the two as separate defects, which may cost less.", "Only the nearest neighbours are listed, so longer bonds may be left out.", "Every value leaves out spin–orbit coupling, which in r²SCAN hardly changes the host's gap.", "The host was relaxed with its symmetry kept. On a coarser k-mesh that both codes took, VASP's gap with the supercell's PAW files differs from our DFT code's in HSE06 by −0.059 eV (−0.9%), and in DD-RSH-CAM by −0.156 eV (−2.1%). The conduction-band bottom is set by our DFT code's gap, so depths below it from VASP's cells would change by as much against VASP's own.", "DD-RSH-CAM's share of exact exchange comes from the electronic permittivity in r²SCAN, and wasn't made self-consistent. Fitted to the screening in the random-phase approximation on r²SCAN's bands, its inverse range is 1.53 Å⁻¹.", "The search can miss a lower structure. In the quickest 59 settled defects of a random sample, twelve further random starting structures at each charge that they held lowered the least energy at some Fermi level by over 0.1 eV in 8, in r²SCAN's first supercell, and by up to 1.3 eV (26% of that gap). This record's search had no such random structures.", "To scale any error here, 0.1 eV is 1.6% of this crystal's gap in HSE06. The tests and other runs of ours that the methods' notes cite mostly used earlier builds of the programs."], "on r²SCAN": ["The band edges are HSE06's, by our DFT code, 6.4 eV apart, with the top placed by VASP. Aligned by the mean electrostatic potential, HSE06's valence-band top lies 0.68 eV below r²SCAN's, and its conduction-band bottom 0.43 eV above r²SCAN's, whose gap is 5.25 eV with the supercell's settings. Unless it is said below, a deep level stays put while those edges move, so its depth changes by that edge's shift.", "The defect's levels aren't settled, since at a charge of −2 a rearrangement reached the far half of the cell. Started from the same rearrangement, the perfect supercell gains nothing that matters in PBEsol, so the rearrangement is the defect's own, and reaches too far for this cell.", "The study goes on without counting those runs of the defect, so none of the numbers below is settled. That leaves no calculated state at a charge of −2, though one there may be stable. It may lie far lower, so any formation energy below may be far too high, and any charge beyond those that were calculated is a guess.", "At a charge of +2, it has 5 O at 1.97 to 2.39 Å. At a charge of +1, with one unpaired electron and 61% of the atoms' spin on one Pd, it has 5 O at 2.12 to 2.39 Å. At a charge of +4, it has 6 O at 1.98 Å, and one Hf atom has moved 0.7 Å away from it. At a charge of 0, it has 7 O at 2.13 to 2.57 Å and 1 Hf at 2.51 Å, and one O atom has moved 0.8 Å away from it.", "Where the energy is below zero, the defect would form until it had moved the Fermi level.", "At a charge of +1 the defect can capture an electron from the conduction-band bottom, which frees 3.33 eV. Its luminescence isn't settled, since its levels aren't, so these numbers are only for information. The atoms then move, by 4.3 amu^½ Å in mass-weighted distance, and give 1.23 eV to phonons, so the emission peaks at 2.10 eV. Of that relaxation, 0.44 eV is the correction for the cell's size, mostly for the ions' polarisation beyond it. The motion and its forces are only those within the cell. By the forces that set off that motion, the phonons' mean energy is 59 meV, and so the Huang–Rhys factor is 21. That makes the band 0.63 eV wide at half its height in the cold, and 0.70 eV at 300 K. The two states' parabolas cross 0.89 eV up, which is the classical barrier to capture without light. Any error in HSE06's gap passes into these energies.", "At a charge of −2 at least one starting structure didn't settle, or moved atoms too far out for this cell, and is left out. Where Pd has a partly filled d or f shell, its levels are less sure, since r²SCAN misplaces such a shell.", "These further numbers aren't settled. A state at a charge of −2 isn't counted, since a rearrangement reached the far half of the cell. If it is counted, then by r²SCAN's own states, at +4, +3, +2, +1, 0, −1 and −2, (0/−2) lies 1.78 eV below the conduction-band bottom.", "The chemical potentials rest on energies at 0 K in r²SCAN, by our DFT code, of the elements, the host and any competing phases, each relaxed within its symmetry and searched for lower magnetic states in small cells. Those phases were picked from lists of known and predicted crystals by earlier calculations and learned potentials' estimates, so one may have been missed. Unmeasured cells that seem to be only the host with a little of the guest weren't counted."], "on HSE06": ["The defect's levels aren't settled, since at a charge of −2 a rearrangement reached the far half of the cell. Started from the same rearrangement, the perfect supercell gains nothing that matters in PBEsol, so the rearrangement is the defect's own, and reaches too far for this cell. The study goes on without counting those runs of the defect, so none of the numbers below is settled. That leaves no calculated state at a charge of −2, though one there may be stable. It may lie far lower, so any formation energy below may be far too high, and any charge beyond those that were calculated is a guess.", "Our DFT code then relaxed the perfect cell and eight of the defect's structures in HSE06, on the same lattice. The perfect cell's atoms moved by up to 0.02 Å, which gained 0.04 eV, and the defect's structures were given the same moves beforehand. The valence-band top and the gap of 6.33 eV are HSE06's by our DFT code for the crystal's own cell, whose atoms were relaxed likewise, but on a k-mesh and with its symmetry kept. That narrowed the gap by 0.03 eV.", "At each structure's end our DFT code searched for a lower electronic state, with the net spin free. The atoms were held in that search, so it can miss a state that is lower only once they have moved. For the states that count it found none more than 0.03 eV lower.", "At a charge of +1, with one unpaired electron and 64% of the atoms' spin on one Pd, it has 5 O at 2.11 to 2.38 Å. At a charge of 0, it has 7 O at 2.13 to 2.57 Å and 1 Hf at 2.52 Å, and one O atom has moved 0.8 Å away from it. At a charge of −1, with one unpaired electron and 38% of the atoms' spin on one Pd and two Hf, it has 5 O at 2.18 to 2.65 Å and 3 Hf at 2.50 to 2.57 Å, and one O atom has moved 1.0 Å away from it.", "The defect's own relaxation in HSE06 gained 0.06 eV at +4, 0.04 eV at +3, 0.03 eV at +2, 0.03 eV at +1, 0.03 eV at 0 and 0.04 eV at −1.", "At a charge of +1 the defect can capture an electron from the conduction-band bottom, which frees 3.22 eV. Its luminescence isn't settled, since its levels aren't, so these numbers are only for information. The atoms then move, by 4.3 amu^½ Å in mass-weighted distance, and give 1.28 eV to phonons, so the emission peaks at 1.94 eV. Of that relaxation, 0.45 eV is the correction for the cell's size, mostly for the ions' polarisation beyond it. The motion and its forces are only those within the cell. By the forces that set off that motion, the phonons' mean energy is 62 meV, and so the Huang–Rhys factor is 21. That makes the band 0.67 eV wide at half its height in the cold, and 0.73 eV at 300 K. The two states' parabolas cross 0.73 eV up, which is the classical barrier to capture without light. Any error in HSE06's gap passes into these energies.", "At a charge of −2 at least one starting structure didn't settle, or moved atoms too far out for this cell, and is left out. Where Pd has a partly filled d or f shell, its levels are less sure, since its starting structures and spins come from semilocal functionals, and a hybrid too can misplace such a shell.", "These further numbers aren't settled. A state at a charge of −2 isn't counted, since a rearrangement reached the far half of the cell before the hybrid's own relaxation. If it is counted, then by HSE06's own states, at +4, +3, +2, +1, 0, −1 and −2, (0/−2) lies 1.60 eV below the conduction-band bottom."], "on DD-RSH-CAM": ["The defect's levels aren't settled, since at a charge of −2 a rearrangement reached the far half of the cell. Started from the same rearrangement, the perfect supercell gains nothing that matters in PBEsol, so the rearrangement is the defect's own, and reaches too far for this cell. The study goes on without counting those runs of the defect, so none of the numbers below is settled. That leaves no calculated state at a charge of −2, though one there may be stable. It may lie far lower, so any formation energy below may be far too high, and any charge beyond those that were calculated is a guess.", "Our DFT code then relaxed the perfect cell and eight of the defect's structures in DD-RSH-CAM, on the same lattice. The perfect cell's atoms moved by up to 0.02 Å, which gained 0.02 eV, and the defect's structures were given the same moves beforehand. The valence-band top and the gap of 7.35 eV are DD-RSH-CAM's by our DFT code for the crystal's own cell, whose atoms were relaxed likewise, but on a k-mesh and with its symmetry kept. That narrowed the gap by 0.01 eV. DD-RSH-CAM's share of exact exchange falls from 100% at short range to 21% at long range, which is the inverse of the crystal's electronic permittivity, and is half way between at 0.3 Å. Where a band edge is made of d levels whose shell isn't full, DD-RSH-CAM's gap can be far too wide: by 1 to 3 eV in the monoxides from MnO to NiO (Liu et al., 2020, J. Phys.: Condens. Matter 32, 015502). In our tests it is 0.7 eV too wide in TiO₂, whose shell is empty, and in LiCoO₂, whose cobalt has no moment, it is 6.5 eV where HSE06 gives 4.2.", "At each structure's end our DFT code searched for a lower electronic state, with the net spin free. The atoms were held in that search, so it can miss a state that is lower only once they have moved. For the states that count it found none more than 0.03 eV lower.", "That puts (+4/+2) 4.35 eV, (+2/+1) 3.68 eV, (+1/0) 3.33 eV and (0/−1) 1.29 eV below HSE06's conduction-band bottom.", "At a charge of +2, it has 4 O at 1.94 to 2.01 Å. At a charge of +1, with one unpaired electron and 66% of the atoms' spin on one Pd, it has 6 O at 2.12 to 2.57 Å. At a charge of +4, it has 6 O at 1.95 Å, and one Hf atom has moved 0.7 Å away from it. At a charge of 0, it has 7 O at 2.14 to 2.57 Å and 1 Hf at 2.52 Å, and one O atom has moved 0.8 Å away from it. At a charge of −1, with one unpaired electron and 39% of the atoms' spin on one Pd and two Hf, it has 5 O at 2.19 to 2.65 Å and 3 Hf at 2.50 to 2.57 Å, and one O atom has moved 1.0 Å away from it.", "The defect's own relaxation in DD-RSH-CAM gained 0.11 eV at +4, 0.07 eV at +3, 0.04 eV at +2, 0.05 eV at +1, 0.04 eV at 0 and 0.04 eV at −1.", "Its luminescence isn't settled, since its levels aren't, so these numbers are only for information. The atoms then move, by 4.4 amu^½ Å in mass-weighted distance, and give 1.37 eV to phonons, so the emission peaks at 2.49 eV. Of that relaxation, 0.42 eV is the correction for the cell's size, mostly for the ions' polarisation beyond it. The motion and its forces are only those within the cell. By the forces that set off that motion, the phonons' mean energy is 53 meV, and so the Huang–Rhys factor is 26. That makes the band 0.64 eV wide at half its height in the cold, and 0.72 eV at 300 K. The two states' parabolas cross 1.1 eV up, which is the classical barrier to capture without light. Any error in DD-RSH-CAM's gap passes into these energies.", "At a charge of −2 at least one starting structure didn't settle, or moved atoms too far out for this cell, and is left out. Where Pd has a partly filled d or f shell, its levels are less sure, since its starting structures and spins come from semilocal functionals, and a hybrid too can misplace such a shell.", "These further numbers aren't settled. A state at a charge of −2 isn't counted, since a rearrangement reached the far half of the cell before the hybrid's own relaxation. If it is counted, then by DD-RSH-CAM's own states, at +4, +3, +2, +1, 0, −1 and −2, (0/−2) lies 1.86 eV below the conduction-band bottom."]}, "run_times": ["HSE06 single point, with a search for lower states, in our DFT code, 2 runs (60 to 61 atoms): 143 to 285 s each on 8 vCPUs (AMD EPYC).", "HSE06 relaxation, with a search for lower states, in our DFT code, 9 runs (60 to 61 atoms): 189 to 1,218 s each on 8 vCPUs (AMD EPYC, Intel Xeon).", "HSE06 band edges of the host in our DFT code (6 atoms): 10 s on 16 vCPUs (AMD EPYC).", "HSE06 relaxation of the host's own cell in our DFT code (6 atoms): 26 s on 8 vCPUs (Intel Xeon).", "HSE06 band edges of the host in our DFT code (6 atoms): 33 s on 8 vCPUs (Intel Xeon).", "DD-RSH-CAM single point, with a search for lower states, in our DFT code, 2 runs (60 to 61 atoms): 470 to 776 s each on 8 vCPUs (AMD EPYC).", "DD-RSH-CAM relaxation, with a search for lower states, in our DFT code, 9 runs (60 to 61 atoms): 292 to 2,517 s each on 8 vCPUs (AMD EPYC, Intel Xeon).", "DD-RSH-CAM band edges of the host in our DFT code (6 atoms): 11 s on 16 vCPUs (AMD EPYC).", "DD-RSH-CAM relaxation of the host's own cell in our DFT code (6 atoms): 35 s on 8 vCPUs (AMD EPYC).", "DD-RSH-CAM band edges of the host in our DFT code (6 atoms): 24 s on 8 vCPUs (AMD EPYC)."]}